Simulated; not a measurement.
{"title": "A matched pair for the selective deposition of Mo: MoCl₅, with aniline as the inhibitor, on Mo(110) and on ZnO", "precursor": "MoCl₅ [molybdenum pentachloride]", "inhibitor": "aniline", "co-reactant": "H₂ [hydrogen]", "series": ["Selective deposition: MoCl₅ [molybdenum pentachloride], after aniline, on two surfaces. The first is bare Mo(110), and the second is each member in turn"], "method": "Plane-wave PAW DFT, on periodic slabs. Learned potentials quenched any glass and proposed the poses and paths, and r²SCAN+rVV10 refined the lowest, so it gives the structures, bond lengths and charges. The other functionals' energies are single points on those structures, with hybrids only where the slab has a gap. A lower pose or path may exist, and only a few sorts of first reaction were searched. On a layer those were up to three sorts at what is left of the surface, and one attack on the inhibitor.", "known_errors": "Such calculations failed our test of whether they predict a measured selectivity. A kinetic rule, which we fixed beforehand, turned their energies into a call of growth on one surface, on the other, or with no selectivity. It was right for 22 of 50 published cases (44%), where always saying “no selectivity” is right for 25. Of the 25 selective cases it got 6 and had 3 backwards, and it called 9 of the other 25 selective. Where all the functionals agreed it was right for 19 of 38. On 24 further cases it got 11, as does that same guess. This tests the slabs, the energies and that rule together, and says nothing of any one energy's accuracy. The simpler comparisons of rates that are given here weren't tested themselves, and neither they nor the methods' agreement should be read as a forecast of whether or where a film grows. Each surface is one small, ideal patch, which is taken to stay as it is. A rate is that of the most reactive site that was found, however scarce, so a face with few such sites can seem as reactive as one with many. Steps, grain boundaries, dirt, later reactions, the precursor's decomposition in the gas and the growth of nuclei are left out, so a ratio of first steps' rates isn't a film's selectivity. This method's transition states missed our check against measurements: r²SCAN+rVV10 put 18 of 19, mostly of small molecules on silicon and metals, lower against the gas than experiments do, and was off by 0.38 eV on average (76% of their mean size, or 3.7 decades in a rate at 250 °C), and rev-vdW-DF2 by 0.30 eV (59%). A second check judged r²SCAN+rVV10's mean errors by pass marks that we fixed beforehand. Its measurements are mostly of small molecules, and its desorptions mostly of weakly bound ones, near 200 K. The 55 free-energy barriers to desorption from metals were 22% off, mostly too high, which passes, but is no better than guessing one value for all (rev-vdW-DF2 was 30% off, mostly too low, and misses). Without Au and Ag r²SCAN+rVV10's error is 32%, which would miss. The 31 on bare oxides and graphite were 18% off, which passes (rev-vdW-DF2 was 29% off, and misses). The 20 prefactors of desorption were 1.5 decades off, mostly too high, which only just passes, but is no better than guessing one value for all. The 16 free-energy barriers to a first reaction on metals were 26% off, mostly too low, which misses (rev-vdW-DF2 was 26% off, mostly too low, and misses). The 14 free-energy barriers to a layer's decomposition on metals were 51% off, mostly too high, which misses, and is no better than guessing one value for all (rev-vdW-DF2 was 50% off, and misses). The worst was four times too high, in a perfect layer that left its fragments no free site, and 3 more layers gave no value. The 10 chances that a precursor reacts at a collision were 4.2 decades off, too high in 8, which misses, and is no better than guessing one value for all (rev-vdW-DF2 was 4.0 decades off, too high in 8, and misses). About half of those references are our estimates from the dose that saturates a face, whereas the calculation is for its best site. The 12 chances that H₂ or CH₄ reacts at a collision with a metal were 1.6 decades off, too high in 12, which passes (rev-vdW-DF2 was 1.0 decades off, too high in 10, and passes). The 43 full layers' densities were 27% off, which misses. On metals the outcome was right for 42 of 43 molecules that react on heating, and 18 of 27 that leave whole, which misses. Another 5 of its slowest cases hadn't ended. No rate was checked for a precursor of Mo, Ru or Hf, on a native oxide, or for any precursor on a layer.", "definitions": "Energies are electronic ones, in eV, with no zero-point term. A binding energy, a top and a reaction energy count from the surface and the molecule apart, and are negative where they lie lower. A reaction's top is its highest saddle, or what stands in for one, and its products may lie higher still. Its barrier is that top above the whole molecule's bound state, as it's given. No barrier was searched between that state and the gas or a path's start, so the desorption barrier is taken as the binding's size. A reaction's values are those of the site where its path was followed, and its product may lie lower at another. A table of the fastest reaction's rates takes each method's own fastest at each temperature. But on a layer each reaction's way in from the gas was followed too, and gives the top where it's the harder step. A layer's loss counts from the intact layer, with any co-reactant apart. It's that of one of the better-held molecules, so a weaker one may go sooner, and the last ones later. A method that has no value for it is given r²SCAN+rVV10's in the fates. Those and the uptakes are a freshly dosed layer's, before any co-reactant. A star marks what is bound to the surface, and ·H a molecule or ligand that has taken up a hydrogen.", "rates": {"about": "Rates are by transition-state theory, from each named method's energies on r²SCAN+rVV10's structures, with a value for each temperature. The spread is the range of the methods' logarithms. rev-vdW-DF2 and optB88-vdW are close kin, so their agreement shows little. Gases are ideal, with their translation, rigid rotation, symmetry number and spin. Calculated vibrations are r²SCAN+rVV10's harmonic ones, of the whole molecule and of the surface's light atoms that it engages. A small imaginary one counts as real, and any under 50 cm⁻¹ is raised to that. Vibrations from the clean face are r²SCAN+rVV10's harmonic ones for the same sort of state without the inhibitor, so they leave out any entropy that crowding takes. Estimated vibrations come from a rule of ours, which turns a gas's rigid motions into soft vibrations and is fitted to calculated ones, so their prefactors are only typical ones. On 919 calculated states, most of them outside that fit, it misses the free energy's thermal part by 12% on average (about 13-fold in a rate at 280 °C), and by far more with bulky ligands, so it's shifted to match a like calculated state where there is one. Every site is taken to cover 0.2 nm², to match the calculated one, to ignore its neighbours and to trap each molecule that strikes it while it's empty. Desorption follows from that by detailed balance. “At once” marks a constant over kT/h, about 10¹³ s⁻¹, where this theory fails and no spread is given. A reaction's rate is how fast an unreacted site is converted for good, if that were its only reaction. A product can fall back until its by-product leaves, or until a further step uses it up, which is assumed to take a second. Only the time that a site spends unreacted is counted, so a rate can exceed that step's. A reaction with no barrier, whose product lies below the bound molecule, is taken straight from the gas, with no wait as that molecule, so its rate is an upper limit. A layer's group that leaves as a molecule counts as lost only once it's in the gas. An H atom that splits off an arriving molecule on a metal is assumed not to return. The rate includes the wait for a molecule, so it can't exceed the collisions, and methods that all reach that limit may still differ on the barrier. Tunnelling, other conformers and a weakly bound molecule's free gliding are left out, so the spread isn't the whole error. These are single steps on an ideal face, and not rates of growth.", "celsius": [250, 400, 550], "pressures_Pa": {"precursor": 10, "inhibitor": 100, "co-reactant": 100}}, "surfaces": {"Mo(110)": {"is": "bare Mo(110)", "work_function_eV": {"r²SCAN+rVV10": 4.74}}, "ZnO": {"is": "hydroxylated wurtzite ZnO(0001), with 5.6 bridging OH per nm²", "note": "The slab is undoped, so the field of the crystal's spontaneous polarisation isn't screened by carriers.", "slab's_band_edges_from_the_vacuum_eV": {"r²SCAN+rVV10": {"highest_filled": -4.23, "lowest_empty": -2.67}, "HSE06-D3(BJ)": {"highest_filled": -4.99, "lowest_empty": -2.13}}}}, "precursor_on_the_clean_surfaces": {"Mo(110)": {"doubts": ["Some of these results are doubtful; see the notes after them."], "whole_molecule": {"held_by": "4 bonds between its Mo and the face's Mo and 8 bonds between its Cl and the face's Mo", "shortest_distances_Å": {"its Mo to the face's Mo": 2.58, "its Cl to the face's Mo": 2.41}, "its_most_stretched_bond": "Mo–Cl, by 16%", "bader_charge_of_the_bound_molecule_e": -1.8, "binding_energy_eV": {"r²SCAN+rVV10": -6.78, "rev-vdW-DF2": -6.31, "optB88-vdW": -6.23, "spread": "0.55 eV (8%)"}, "vibrations": "calculated", "desorption": {"log10_prefactor_per_second_at_400_C": 17.4, "log10_rate_constant_per_second": {"r²SCAN+rVV10": [-46.6, -32.3, -23.3], "rev-vdW-DF2": [-42.0, -28.8, -20.4], "optB88-vdW": [-41.3, -28.2, -19.9], "spread": [5.3, 4.1, 3.4]}}}, "fastest_reaction_by_r²SCAN+rVV10_at_400_C": {"equation": "MoCl₅ → MoCl₄* + Cl*", "doubts": ["Some of these results are doubtful; see the notes after them."], "sort": "scission of its Mo–Cl bond", "bader_charge_of_the_gas's_atoms_at_its_end_e": -2.19, "reaction_energy_eV": {"r²SCAN+rVV10": -7.56, "rev-vdW-DF2": -6.98, "optB88-vdW": -6.85, "spread": "0.71 eV (9%)"}, "vibrations": "calculated", "notes_on_the_results": {"doubts": ["No barrier was found on the path to its product, so its rate is an upper limit."]}}, "notes_on_the_results": {"doubts": ["The search for poses also met a reacted state (MoCl₅ → MoCl₃* + Cl* + Cl*) at about -7.7 eV in r²SCAN+rVV10, below the bound molecule and every product on the surface that is given. No path to it is given, so the molecule may be held more firmly than these values and rates suggest."]}}, "ZnO": {"doubts": ["Some of these results are doubtful; see the notes after them."], "whole_molecule": {"held_by": "1 bond between its Mo and the face's O, 2 bonds between its Cl and the face's Zn and 1 hydrogen bond between its Cl and the face's H", "shortest_distances_Å": {"its Mo to the face's O": 1.72, "its Cl to the face's Zn": 2.31, "its Cl to the face's H": 2.28}, "its_most_stretched_bond": "Mo–Cl, by 16%", "bader_charge_of_the_bound_molecule_e": -0.58, "binding_energy_eV": {"r²SCAN+rVV10": -4.81, "rev-vdW-DF2": -4.34, "optB88-vdW": -4.54, "HSE06-D3(BJ)": -5.26, "ωB97M-V": -5.01, "spread": "0.92 eV (19%)"}, "vibrations": "calculated", "desorption": {"log10_prefactor_per_second_at_400_C": 17.7, "log10_rate_constant_per_second": {"r²SCAN+rVV10": [-27.2, -17.2, -10.8], "rev-vdW-DF2": [-22.6, -13.6, -7.9], "optB88-vdW": [-24.5, -15.1, -9.1], "HSE06-D3(BJ)": [-31.5, -20.5, -13.6], "ωB97M-V": [-29.1, -18.6, -12.0], "spread": [8.9, 6.9, 5.7]}}}, "fastest_reaction_by_r²SCAN+rVV10_at_400_C": {"equation": "MoCl₅ → MoCl₃* + Cl* + Cl*, in which further bonds part too", "doubts": ["Some of these results are doubtful; see the notes after them."], "sort": "scission of its Mo–Cl bond", "lengths_at_its_top_Å": {"Mo–Cl, parting": 3.53, "Mo–O, forming": 5.42, "Cl–Zn, forming": 4.51}, "bader_charge_of_the_gas's_atoms_at_its_end_e": -0.8, "reaction_energy_eV": {"r²SCAN+rVV10": -5.96, "rev-vdW-DF2": -5.32, "optB88-vdW": -5.52, "HSE06-D3(BJ)": -6.46, "spread": "1.14 eV (19%)"}, "vibrations": "calculated", "log10_prefactor_per_second_at_400_C": 13.2, "notes_on_the_results": {"doubts": ["Bonds other than its own changed too, and the energies include that.", "A path with a saddle 0.39 eV lower was passed over, for its poorer product or its other stages.", "Its reaction energy is that of a lower form of the product, to which no way was calculated."]}}, "other_reactions": [{"equation": "O–H* + MoCl₅ → O–MoCl₄* + HCl", "doubts": ["Some of these results are doubtful; see the notes after them."], "r²SCAN+rVV10": {"reaction_energy_with_the_by_product_in_the_gas_eV": -2.87}, "notes_on_the_results": {"doubts": ["A stretch of its way has no located saddle, and a higher one may lie there.", "Its saddle is very loose, or another motion's."]}}], "notes_on_the_results": {"doubts": ["The face has rearranged under the bound molecule, in that 7 of its Zn–O and 1 of its O–H bonds parted. The binding includes that, and no barrier to it was searched for."]}}}, "inhibitor_on_the_clean_surfaces": {"Mo(110)": {"whole_molecule": {"held_by": "10 bonds between its C and the face's Mo and 1 bond between its N and the face's Mo", "shortest_distances_Å": {"its C to the face's Mo": 2.2, "its N to the face's Mo": 2.3}, "its_most_stretched_bond": "C–C, by 5%", "bader_charge_of_the_bound_molecule_e": -0.97, "binding_energy_eV": {"r²SCAN+rVV10": -3.47, "rev-vdW-DF2": -3.16, "optB88-vdW": -2.94, "spread": "0.53 eV (15%)"}, "vibrations": "calculated", "desorption": {"log10_prefactor_per_second_at_400_C": 18.8, "log10_rate_constant_per_second": {"r²SCAN+rVV10": [-14.3, -6.9, -2.2], "rev-vdW-DF2": [-11.3, -4.6, -0.3], "optB88-vdW": [-9.2, -2.9, 1.0], "spread": [5.1, 4.0, 3.2]}}}, "fastest_reaction_by_r²SCAN+rVV10_at_400_C": {"equation": "aniline → NHPh* + H*, by N–H scission", "doubts": ["Some of these results are doubtful; see the notes after them."], "sort": "scission of its N–H bond", "lengths_at_its_top_Å": {"N–H, parting": 1.4}, "bader_charge_of_the_gas's_atoms_at_its_end_e": -1.69, "reaction_energy_eV": {"r²SCAN+rVV10": -3.72, "rev-vdW-DF2": -3.34, "optB88-vdW": -3.16, "spread": "0.56 eV (15%)"}, "vibrations": "calculated", "log10_prefactor_per_second_at_400_C": 13.5, "notes_on_the_results": {"doubts": ["By r²SCAN+rVV10 at 400 °C its H could return within a second, so its rate holds only if that H is carried off.", "Its reaction energy is that of a lower form of the product, to which no way was calculated."]}}, "other_reactions": [{"equation": "aniline → C₆H₆N* + H*, by C–H scission", "r²SCAN+rVV10": {"reaction_energy_eV": -3.48}}]}, "ZnO": {"doubts": ["Some of these results are doubtful; see the notes after them."], "whole_molecule": {"held_by": "1 bond between its N and the face's Zn and 2 hydrogen bonds between its H and the face's O", "shortest_distances_Å": {"its N to the face's Zn": 2.18, "its H to the face's O": 1.92}, "bader_charge_of_the_bound_molecule_e": 0.06, "binding_energy_eV": {"r²SCAN+rVV10": -1.69, "rev-vdW-DF2": -1.34, "optB88-vdW": -1.56, "HSE06-D3(BJ)": -1.7, "ωB97M-V": -1.66, "spread": "0.36 eV (21%)"}, "vibrations": "calculated", "desorption": {"log10_prefactor_per_second_at_400_C": 18.2, "log10_rate_constant_per_second": {"r²SCAN+rVV10": [3.2, 6.5, 8.6], "rev-vdW-DF2": [6.5, 9.1, 10.8], "optB88-vdW": [4.4, 7.5, 9.4], "HSE06-D3(BJ)": [3.0, 6.4, 8.6], "ωB97M-V": [3.4, 6.7, 8.8], "spread": [3.5, 2.7, 2.2]}}}, "fastest_reaction_by_r²SCAN+rVV10_at_400_C": {"equation": "OH* + aniline → NHPh* + H₂O", "sort": "condensation of its N–H with the face's O–H group", "reaction_energy_with_the_by_product_in_the_gas_eV": {"r²SCAN+rVV10": -0.31, "rev-vdW-DF2": -0.08, "optB88-vdW": -0.21, "HSE06-D3(BJ)": -0.42, "ωB97M-V": -0.29, "spread": "0.34 eV (110%)"}, "desorption_barrier_of_the_by_product_eV": {"r²SCAN+rVV10": 1.03, "rev-vdW-DF2": 0.91, "optB88-vdW": 0.96, "HSE06-D3(BJ)": 0.95, "ωB97M-V": 0.94, "spread": "0.12 eV (12%)"}, "vibrations": "calculated", "notes_on_the_results": {"doubts": ["Its energy rises all the way to its products, with no transition state."]}}, "other_reactions": [{"equation": "aniline → NHPh* + H*, by N–H scission", "r²SCAN+rVV10": {"reaction_energy_eV": -1.34}, "notes_on_the_results": {"doubts": ["At 400 °C its product mostly falls back."]}}], "notes_on_the_results": {"doubts": ["The face has rearranged under the bound molecule, in that 4 of its Zn–O bonds parted. The binding includes that, and no barrier to it was searched for."]}}}, "inhibitor_layers": {"Mo(110)": {"form": "a layer of C₆H₆N from aniline, held by N–Mo and C–Mo bonds (aniline → C₆H₆N* + ½ H₂)", "molecules_in_the_cell": 4, "molecules_per_nm2": 2.6, "height_Å": 2.8, "bonds_to_the_face": {"N–Mo": {"for_each_molecule": 2.2, "mean_Å": 2.29}, "C–Mo": {"for_each_molecule": 9.5, "mean_Å": 2.43}}, "share_of_the_face_hidden_from_above": 0.93, "widest_opening_from_above_Å": 1.1, "widest_opening_with_one_missing_Å": 4.7, "loss_by_H₂": {"equation": "C₆H₆N* + H₂ → aniline + H*", "doubts": ["Some of these results are doubtful; see the notes after them."], "note": "In r²SCAN+rVV10 its top is crossed far faster than this, and the rate is set by the escape of what leaves.", "reaction_energy_with_the_by_product_adsorbed_eV": {"r²SCAN+rVV10": -0.27, "rev-vdW-DF2": -0.11, "optB88-vdW": -0.04, "spread": "0.23 eV (85%)"}, "reaction_energy_with_the_by_product_in_the_gas_eV": {"r²SCAN+rVV10": 2.42, "rev-vdW-DF2": 2.2, "optB88-vdW": 2.02, "spread": "0.40 eV (17%)"}, "the_same_with_the_product_settled_to_a_lower_form_which_the_rates_do_not_use_eV": {"r²SCAN+rVV10": 2.03, "rev-vdW-DF2": 1.83, "optB88-vdW": 1.66, "spread": "0.37 eV (18%)"}, "vibrations": "calculated", "notes_on_the_results": {"doubts": ["A stretch of its way has no located saddle, and a higher one may lie there.", "One of its bonds parts where no saddle was located, so its saddle is that of another stage.", "The layer is crowded, in that its weakest molecule gains 0.5 eV less than a lone one in r²SCAN+rVV10. Any one molecule's loss can relieve that, so a fast loss may only thin the layer."]}}}, "ZnO": {"form": "a layer of C₆H₆N from aniline, held by N–Zn bonds, in place of some of the face's OH (aniline + OH* → C₆H₆N* + H₂O)", "molecules_in_the_cell": 7, "molecules_per_nm2": 4.9, "height_Å": 5.0, "bonds_to_the_face": {"N–Zn": {"for_each_molecule": 1.7, "mean_Å": 2.07}}, "share_of_the_face_hidden_from_above": 0.99, "widest_opening_from_above_Å": 0.8, "widest_opening_with_one_missing_Å": 2.6, "face's_protons_left_in_the_cell": {"O–H": 1}, "loss_by_heat": {"equation": "C₆H₆N* + H* → aniline", "doubts": ["The step C₆H₆N* + H* → aniline uses up a cell's 1 remaining acidic H, so by itself it can take at most 1 of its 7 molecules, and only thins the layer.", "Some of these results are doubtful; see the notes after them."], "reaction_energy_with_the_by_product_in_the_gas_eV": {"r²SCAN+rVV10": 1.51, "rev-vdW-DF2": 1.18, "optB88-vdW": 1.45, "HSE06-D3(BJ)": 1.57, "spread": "0.39 eV (26%)"}, "vibrations": "calculated", "log10_rate_per_molecule_per_second": {"r²SCAN+rVV10": [2.0, 4.5, 6.1], "rev-vdW-DF2": [4.0, 6.1, 7.4], "optB88-vdW": [3.6, 5.8, 7.2], "HSE06-D3(BJ)": [1.9, 4.5, 6.1], "spread": [2.1, 1.6, 1.3]}, "notes_on_the_results": {"doubts": ["A stretch of its way has no located saddle, and a higher one may lie there.", "The layer is crowded, in that its weakest molecule gains 0.6 eV less than a lone one in r²SCAN+rVV10. Any one molecule's loss can relieve that, so a fast loss may only thin the layer."]}}, "notes_on_the_results": {"doubts": ["At 200 °C, with the inhibitor at 100 Pa and what it gives off at 0.1 Pa, this layer's free energy is up to 0.9 eV a cell above that of a layer of 4 molecules, by r²SCAN+rVV10 and a lone molecule's thermal terms. So it would fill only with more of the inhibitor, or less of that gas."]}}}, "precursor_on_a_full_layer": {"Mo(110)": {"doubts": ["Some of these results are doubtful; see the notes after them."], "whole_molecule": {"held_by": "the charge that it has traded with the surface, with hydrogen bonding of its Cl to an inhibitor's H", "shortest_distances_Å": {"its Cl to an inhibitor's H": 2.27}, "height_of_its_Mo_above_the_undisturbed_layer's_highest_heavy_atom_Å": 3.3, "bader_charge_of_the_bound_molecule_e": -0.88, "binding_energy_eV": {"r²SCAN+rVV10": -2.32, "rev-vdW-DF2": -1.84, "optB88-vdW": -2.09, "spread": "0.48 eV (21%)"}, "vibrations": "estimated", "desorption": {"log10_prefactor_per_second_at_400_C": 16.8, "log10_rate_constant_per_second": {"r²SCAN+rVV10": [-4.1, 0.6, 3.5], "rev-vdW-DF2": [0.5, 4.1, 6.4], "optB88-vdW": [-2.0, 2.3, 4.9], "spread": [4.6, 3.5, 2.9]}}}, "fastest_reaction_by_r²SCAN+rVV10_at_400_C": {"equation": "[C₆H₅N]H* + MoCl₅ → [C₆H₅N]MoCl₄* + HCl, where the inhibitor's group is in square brackets", "sort": "an attack at the inhibitor's own N–H", "lengths_at_its_top_Å": {"N–H, parting": 1.53, "H–Cl, forming": 1.43, "Mo–N, forming": 1.88}, "reaction_energy_with_the_by_product_in_the_gas_eV": {"r²SCAN+rVV10": -0.73, "rev-vdW-DF2": -0.54, "optB88-vdW": -0.74, "spread": "0.20 eV (27%)"}, "desorption_barrier_of_the_by_product_eV": {"r²SCAN+rVV10": 0.6, "rev-vdW-DF2": 0.57, "optB88-vdW": 0.63, "spread": "0.06 eV (10%)"}, "vibrations": "estimated", "log10_prefactor_per_second_at_400_C": 12.0}, "note_on_the_rates": "They take the molecule to wait as the bound ion, whose coverage isn't known. An empty site's rate, which is an upper limit, has a log10 of 2.3 at 400 °C in r²SCAN+rVV10.", "notes_on_the_results": {"doubts": ["The bound precursor is partly or wholly an ion, with no bond to the face or the layer. Such ions repel, so this binding holds only for about one to a cell, and doesn't show that they would fill the sites. No hybrid checked that transfer of charge, which semilocal functionals tend to overstate."]}}, "ZnO": {"note": "These take the layer as given, though r²SCAN+rVV10 doesn't show it to stay at 250 or 400 or 550 °C.", "cell": "1.44 nm², with 229 atoms in the slab and its layer, 1×1 k-points and a cutoff of 540 eV", "doubts": ["Some of these results are doubtful; see the notes after them."], "not_searched": ["The clean face's reaction O–H* + MoCl₅ → O–MoCl₄* + HCl wasn't searched here."], "whole_molecule": {"held_by": "the charge that it has traded with the surface, with no bond or hydrogen bond, going by distances", "shortest_distances_Å": {"its Cl to an inhibitor's H": 2.77}, "height_of_its_Mo_above_the_undisturbed_layer's_highest_heavy_atom_Å": 2.5, "bader_charge_of_the_bound_molecule_e": -0.52, "binding_energy_eV": {"r²SCAN+rVV10": -0.99, "rev-vdW-DF2": -0.79, "optB88-vdW": -1.03, "HSE06-D3(BJ)": -0.97, "spread": "0.24 eV (24%)"}, "vibrations": "estimated", "desorption": {"log10_prefactor_per_second_at_400_C": 16.5, "log10_rate_constant_per_second": {"r²SCAN+rVV10": [8.4, 10.3, 11.4], "rev-vdW-DF2": [10.3, 11.7, 12.6], "optB88-vdW": [8.0, 9.9, 11.1], "HSE06-D3(BJ)": [8.6, 10.4, 11.5], "spread": [2.3, 1.8, 1.5]}}}, "notes_on_the_results": {"doubts": ["The bound precursor is partly or wholly an ion, with no bond to the face or the layer. Such ions repel, so this binding holds only for about one to a cell, and doesn't show that they would fill the sites.", "D3's coefficients for Mo switch near these structures, by a step of about 0.14 eV for each such atom, so HSE06-D3(BJ)'s values are less sure."]}}}, "precursor_on_a_layer_with_one_molecule_missing": {"Mo(110)": {"not_searched": ["No further reaction was searched, since in the learned potential the precursor reacts freely with the face itself."], "whole_molecule": {"held_by": "bonding of its Mo to the face's Mo and bonding of its Cl to the face's Mo", "shortest_distances_Å": {"its Cl to the face's Mo": 2.48, "its Mo to the face's Mo": 2.53}, "height_of_its_Mo_above_the_undisturbed_layer's_highest_heavy_atom_Å": -0.2, "bader_charge_of_the_bound_molecule_e": -2.05, "binding_energy_eV": {"r²SCAN+rVV10": -6.45, "rev-vdW-DF2": -5.9, "optB88-vdW": -5.85, "spread": "0.60 eV (9%)"}, "vibrations": "estimated", "desorption": {"log10_prefactor_per_second_at_400_C": 18.1, "log10_rate_constant_per_second": {"r²SCAN+rVV10": [-42.8, -29.2, -20.6], "rev-vdW-DF2": [-37.5, -25.1, -17.2], "optB88-vdW": [-37.0, -24.7, -16.9], "spread": [5.8, 4.5, 3.7]}}}, "fastest_reaction_by_r²SCAN+rVV10_at_400_C": {"equation": "MoCl₅ → MoCl₄* + Cl*", "doubts": ["Some of these results are doubtful; see the notes after them."], "sort": "scission of its Mo–Cl bond", "vibrations": "from the clean face and estimated", "notes_on_the_results": {"doubts": ["No barrier was found on the path to its product, so its rate is an upper limit.", "That nothing hinders its way from the gas is the learned potential's finding alone."]}}}, "ZnO": {"note": "These take the layer as given, though r²SCAN+rVV10 doesn't show it to stay at 250 or 400 or 550 °C.", "cell": "1.44 nm², with 218 atoms in the slab and its layer, 1×1 k-points and a cutoff of 540 eV", "doubts": ["Some of these results are doubtful; see the notes after them."], "not_searched": ["The clean face's reaction O–H* + MoCl₅ → O–MoCl₄* + HCl wasn't searched here."], "whole_molecule": {"held_by": "the charge that it has traded with the surface, with no bond or hydrogen bond, going by distances", "shortest_distances_Å": {"its Cl to an inhibitor's H": 2.72}, "height_of_its_Mo_above_the_undisturbed_layer's_highest_heavy_atom_Å": 1.7, "bader_charge_of_the_bound_molecule_e": -0.56, "binding_energy_eV": {"r²SCAN+rVV10": -0.97, "rev-vdW-DF2": -0.83, "optB88-vdW": -1.11, "HSE06-D3(BJ)": -1.02, "spread": "0.28 eV (29%)"}, "vibrations": "estimated", "desorption": {"log10_prefactor_per_second_at_400_C": 16.5, "log10_rate_constant_per_second": {"r²SCAN+rVV10": [8.6, 10.4, 11.5], "rev-vdW-DF2": [9.9, 11.4, 12.4], "optB88-vdW": [7.2, 9.3, 10.6], "HSE06-D3(BJ)": [8.0, 10.0, 11.1], "spread": [2.7, 2.1, 1.8]}}}, "notes_on_the_results": {"doubts": ["The bound precursor is partly or wholly an ion, with no bond to the face or the layer. Such ions repel, so this binding holds only for about one to a cell, and doesn't show that they would fill the sites.", "D3's coefficients for Mo switch near these structures, by a step of about 0.13 eV for each such atom, so HSE06-D3(BJ)'s values are less sure."]}}}, "comparison": {"about": "These are calculated steps on ideal slabs, and no forecast of whether or where a film grows, even where the methods agree. A rule that we built on such steps called 22 of 50 published cases of selective deposition rightly (44%), where always saying “no selectivity” gets 25. What follows comes from the same states as the rates above. The precursor's uptake is how often an empty site gains it for at least a second. Where the bound molecule stays that long, every collision is assumed to count, less any that a calculated saddle before that state turns back. Otherwise it's the collisions times the chance of its likeliest reaction that leaves its central atom there. It has a range where a product can fall back or carry that atom off, or where the whole molecule, if it ignored its neighbours, would fill most sites but leaves within a second, as the further step that uses that state up takes a second or no time. Where r²SCAN+rVV10 has a by-product leave within that second, its calculated exit is the further step, and gives no range. By our own criterion the inhibitor stays where a lone molecule takes the layer's form within 100 s at 100 Pa, and then can't return to the gas within a second. A form that loses an H to a metal, or an acidic one to a bare metallic nitride's N or a metal's adsorbed O (whose hop to the metal is assumed), stays instead unless it's over 0.2 eV uphill in free energy, with that H adsorbed or gone as H₂ at 0.1 Pa, and always where we lack the H's energy. The layer is then taken to be complete, unless heat removes one of its molecules, or takes one over the top of a scission on a metal (other than a β hydrogen's), within a second, which may only thin it, and the precursor then has no rate. Nor has it where a form that wouldn't last crosses such a top, or loses one of two fragments other than H, sooner than it returns to the gas. Otherwise, where no form stays the surface is taken to be clean, though a few molecules may still break there, and where only another form does, whose layer wasn't calculated, the precursor has no rate. A layer is full by our own cut-off on what a further molecule gains, and a missing molecule's site is as it was before the inhibitor came. Further bonds, cross-links and reactions of a molecule's leftover ligands are left out, and only a few sorts of loss were searched. A form that has given off a by-product is assumed not to return, though on a hydroxylated oxide it might, by taking a neighbouring OH's proton.", "the_inhibitor's_fate": {"Mo(110)": {"note": "These leave out its decomposition, which has no calculated rate.", "r²SCAN+rVV10": ["stays unless it decomposes", "stays unless it decomposes", "stays unless it decomposes"], "rev-vdW-DF2": ["stays unless it decomposes", "stays unless it decomposes", "stays unless it decomposes"], "optB88-vdW": ["stays unless it decomposes", "stays unless it decomposes", "stays unless it decomposes"]}, "ZnO": {"r²SCAN+rVV10": ["is thinned by heat", "is thinned by heat", "is thinned by heat"], "rev-vdW-DF2": ["is thinned by heat", "is thinned by heat", "is thinned by heat"], "optB88-vdW": ["is thinned by heat", "is thinned by heat", "is thinned by heat"], "HSE06-D3(BJ)": ["is thinned by heat", "is thinned by heat", "is thinned by heat"], "ωB97M-V": ["is thinned by heat", "is thinned by heat", "is thinned by heat"]}}, "log10_of_the_precursor's_uptake_on_Mo(110)_over_that_on_ZnO": {"without the inhibitor": {"r²SCAN+rVV10": [0.0, 0.0, 0.0], "rev-vdW-DF2": [0.0, 0.0, 0.0], "optB88-vdW": [0.0, 0.0, 0.0], "spread": [0.0, 0.0, 0.0]}}, "at_400_C": {"the inhibitor": "By r²SCAN+rVV10, on Mo(110) the inhibitor stays unless it decomposes, and on ZnO it is thinned by heat. On Mo(110) no rate is given for the layer's loss by heat. On ZnO heat removes a better-held molecule of the layer in very roughly 10^-5 s (C₆H₆N* + H* → aniline, +1.5 eV), but that uses up the acidic H, and so only thins it. What that leaves can differ from the calculated gap. The film's own surface is like Mo(110), so in this model further doses of the inhibitor would fare on the film as they do there.", "without the inhibitor": "By r²SCAN+rVV10, on Mo(110) the precursor binds by 6.8 eV and stays, and is assumed to be taken up at every collision, which is an upper limit, as any barrier on its way in is left out. On ZnO the precursor binds by 4.8 eV and stays, and is assumed to be taken up at every collision, which is an upper limit, as any barrier on its way in is left out. On ZnO the face has to rearrange to reach its bound state. Its calculated uptake is within tenfold on the two by all 3 methods. It's over 1 s⁻¹ on both by all 3 methods."}}}